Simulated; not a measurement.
{"formula": "BaSrHfZrO6", "space_group": "P2_1", "property": "infrared spectrum", "method": {"name": "r²SCAN, from the harmonic vibrations at Γ and the Born charges", "program": "dft", "known_error": "In our tests of r²SCAN on 200 measured infrared and Raman lines of 41 crystals, half of the frequencies were within 1.6% and nine in ten within 7%, soft ones worst, but no intensity was compared with a measurement."}, "notes": ["By symmetry, the optical modes are 29A + 28B, seen in both Raman and infrared spectra.", "Only a few kinds of bond are examined in naming a mode's motion, so it may also stretch others.", "The lines are at their harmonic, transverse frequencies. Stability away from Γ wasn't calculated. Intensities are areas, averaged over directions and for a mole of the formula as it's written. A relative one has the largest as 100. Brackets give the direction of the field that is absorbed. Only the main shares of the kinetic energy are given.", "The values leave out spin–orbit coupling.", "The remaining notes are on the crystal's structure and ground state.", "The gap in r²SCAN is typically 20 to 30% too narrow, by our tests."], "caution": "Some of these results are doubtful; see the notes after them.", "structure": {"cell": {"a": 5.881, "b": 5.869, "c": 8.274, "beta": 90.02}, "sites": [["Ba", "2a", 0.2453, 0, 0.0001], ["Sr", "2a", 0.2508, 0.9831, 0.4999], ["Hf", "2a", 0.2495, 0.4947, 0.2545], ["Zr", "2a", 0.2494, 0.4946, 0.7454], ["O", "2a", 0.0105, 0.7582, 0.7702], ["O", "2a", 0.0123, 0.7567, 0.2298], ["O", "2a", 0.186, 0.504, 0.4993], ["O", "2a", 0.293, 0.4949, 0.0012], ["O", "2a", 0.4876, 0.2353, 0.286], ["O", "2a", 0.4898, 0.2335, 0.714]], "relaxed_in": "r²SCAN", "starting_structure": "a calculated one from the Materials Project"}, "values": {"infrared_active_lines": 57, "strongest_line_cm-1": 200, "its_intensity_km_per_mol": 1663, "total_intensity_km_per_mol": 12329, "highest_polar_longitudinal_frequency_cm-1": 810, "lines": [{"frequency_cm-1": 36, "symmetry": "A (∥ b)", "relative_intensity": 4, "raman_active": true, "kinetic_energy": "O 52%, Sr 34%"}, {"frequency_cm-1": 46, "symmetry": "B (⊥ b)", "relative_intensity": 0, "raman_active": true, "kinetic_energy": "O 76%, Sr 23%"}, {"frequency_cm-1": 58, "symmetry": "B (⊥ b)", "relative_intensity": 0, "raman_active": true, "kinetic_energy": "O 98%"}, {"frequency_cm-1": 82, "symmetry": "A (∥ b)", "relative_intensity": 0, "raman_active": true, "kinetic_energy": "Ba 39%, Sr 38%"}, {"frequency_cm-1": 86, "symmetry": "B (⊥ b)", "relative_intensity": 0, "raman_active": true, "kinetic_energy": "Sr 37%, Ba 31%, O 18%"}, {"frequency_cm-1": 95, "symmetry": "A (∥ b)", "relative_intensity": 10, "raman_active": true, "kinetic_energy": "Sr 49%, O 20%, Ba 17%"}, {"frequency_cm-1": 102, "symmetry": "A (∥ b)", "relative_intensity": 8, "raman_active": true, "kinetic_energy": "Ba 32%, Sr 27%, O 27%"}, {"frequency_cm-1": 104, "symmetry": "B (⊥ b)", "relative_intensity": 0, "raman_active": true, "kinetic_energy": "Ba 46%, Sr 39%"}, {"frequency_cm-1": 106, "symmetry": "B (⊥ b)", "relative_intensity": 0, "raman_active": true, "kinetic_energy": "Hf 42%, Zr 23%, O 15%"}, {"frequency_cm-1": 110, "symmetry": "A (∥ b)", "relative_intensity": 3, "raman_active": true, "kinetic_energy": "Ba 30%, Hf 23%, Sr 21%"}, {"frequency_cm-1": 111, "symmetry": "A (∥ b)", "relative_intensity": 13, "raman_active": true, "kinetic_energy": "Ba 35%, Sr 28%, O 17%"}, {"frequency_cm-1": 113, "symmetry": "B (⊥ b)", "relative_intensity": 0, "raman_active": true, "kinetic_energy": "Ba 52%, Sr 38%"}, {"frequency_cm-1": 114, "symmetry": "A (∥ b)", "relative_intensity": 0, "raman_active": true, "kinetic_energy": "Ba 57%, Sr 26%"}, {"frequency_cm-1": 117, "symmetry": "B (⊥ b)", "relative_intensity": 30, "raman_active": true, "kinetic_energy": "Sr 37%, O 23%, Ba 22%"}, {"frequency_cm-1": 121, "symmetry": "A (∥ b)", "relative_intensity": 0, "raman_active": true, "kinetic_energy": "Hf 73%, Zr 22%"}, {"frequency_cm-1": 129, "symmetry": "A (∥ b)", "relative_intensity": 0, "raman_active": true, "kinetic_energy": "Ba 41%, Sr 37%, O 19%"}, {"frequency_cm-1": 133, "symmetry": "B (⊥ b)", "relative_intensity": 17, "raman_active": true, "kinetic_energy": "Sr 32%, Ba 28%, Hf 19%"}, {"frequency_cm-1": 142, "symmetry": "B (⊥ b)", "relative_intensity": 3, "raman_active": true, "kinetic_energy": "Ba 51%, Sr 41%"}, {"frequency_cm-1": 181, "symmetry": "A (∥ b)", "relative_intensity": 0, "raman_active": true, "kinetic_energy": "O 82%"}, {"frequency_cm-1": 191, "symmetry": "B (⊥ b)", "relative_intensity": 24, "raman_active": true, "kinetic_energy": "O 61%, Hf 18%, Zr 17%"}, {"frequency_cm-1": 193, "symmetry": "A (∥ b)", "relative_intensity": 82, "raman_active": true, "kinetic_energy": "O 56%, Hf 33%"}, {"frequency_cm-1": 195, "symmetry": "B (⊥ b)", "relative_intensity": 93, "raman_active": true, "kinetic_energy": "O 54%, Hf 30%"}, {"frequency_cm-1": 198, "symmetry": "A (∥ b)", "relative_intensity": 4, "raman_active": true, "kinetic_energy": "O 76%, Zr 18%"}, {"frequency_cm-1": 200, "symmetry": "B (⊥ b)", "relative_intensity": 100, "raman_active": true, "kinetic_energy": "O 64%, Hf 29%"}, {"frequency_cm-1": 211, "symmetry": "A (∥ b)", "relative_intensity": 4, "raman_active": true, "kinetic_energy": "O 88%"}, {"frequency_cm-1": 214, "symmetry": "A (∥ b)", "relative_intensity": 9, "raman_active": true, "kinetic_energy": "O 64%, Zr 25%"}, {"frequency_cm-1": 217, "symmetry": "B (⊥ b)", "relative_intensity": 5, "raman_active": true, "kinetic_energy": "O 81%"}, {"frequency_cm-1": 221, "symmetry": "A (∥ b)", "relative_intensity": 9, "raman_active": true, "kinetic_energy": "O 81%"}, {"frequency_cm-1": 242, "symmetry": "A (∥ b)", "relative_intensity": 2, "raman_active": true, "kinetic_energy": "O 44%, Zr 40%"}, {"frequency_cm-1": 250, "symmetry": "B (⊥ b)", "relative_intensity": 4, "raman_active": true, "kinetic_energy": "O 77%, Zr 17%"}, {"frequency_cm-1": 266, "symmetry": "B (⊥ b)", "relative_intensity": 5, "raman_active": true, "kinetic_energy": "O 87%"}, {"frequency_cm-1": 267, "symmetry": "A (∥ b)", "relative_intensity": 1, "raman_active": true, "kinetic_energy": "O 99%"}, {"frequency_cm-1": 274, "symmetry": "A (∥ b)", "relative_intensity": 11, "raman_active": true, "kinetic_energy": "Zr 71%, Hf 20%"}, {"frequency_cm-1": 280, "symmetry": "B (⊥ b)", "relative_intensity": 24, "raman_active": true, "kinetic_energy": "Zr 67%, Hf 20%"}, {"frequency_cm-1": 281, "symmetry": "B (⊥ b)", "relative_intensity": 27, "raman_active": true, "kinetic_energy": "O 45%, Zr 41%"}, {"frequency_cm-1": 291, "symmetry": "A (∥ b)", "relative_intensity": 0, "raman_active": true, "kinetic_energy": "O 99%"}, {"frequency_cm-1": 295, "symmetry": "B (⊥ b)", "relative_intensity": 4, "raman_active": true, "kinetic_energy": "O 91%"}, {"frequency_cm-1": 315, "symmetry": "B (⊥ b)", "relative_intensity": 2, "raman_active": true, "kinetic_energy": "O 93%"}, {"frequency_cm-1": 332, "symmetry": "B (⊥ b)", "relative_intensity": 0, "raman_active": true, "kinetic_energy": "O 47%, Zr 32%"}, {"frequency_cm-1": 349, "symmetry": "A (∥ b)", "relative_intensity": 0, "raman_active": true, "kinetic_energy": "O 63%, Zr 23%"}, {"frequency_cm-1": 384, "symmetry": "B (⊥ b)", "relative_intensity": 0, "raman_active": true, "kinetic_energy": "O 96%"}, {"frequency_cm-1": 385, "symmetry": "A (∥ b)", "relative_intensity": 0, "raman_active": true, "kinetic_energy": "O 99%"}, {"frequency_cm-1": 398, "symmetry": "A (∥ b)", "relative_intensity": 0, "raman_active": true, "kinetic_energy": "O 94%"}, {"frequency_cm-1": 424, "symmetry": "B (⊥ b)", "relative_intensity": 0, "raman_active": true, "kinetic_energy": "O 100%"}, {"frequency_cm-1": 434, "symmetry": "A (∥ b)", "relative_intensity": 0, "raman_active": true, "kinetic_energy": "O 77%"}, {"frequency_cm-1": 469, "symmetry": "A (∥ b)", "relative_intensity": 0, "raman_active": true, "kinetic_energy": "O 97%", "motion": "stretches Zr–O and Hf–O"}, {"frequency_cm-1": 497, "symmetry": "B (⊥ b)", "relative_intensity": 2, "raman_active": true, "kinetic_energy": "O 98%", "motion": "stretches Hf–O and Zr–O"}, {"frequency_cm-1": 503, "symmetry": "B (⊥ b)", "relative_intensity": 70, "raman_active": true, "kinetic_energy": "O 99%", "motion": "stretches Hf–O and Zr–O"}, {"frequency_cm-1": 506, "symmetry": "A (∥ b)", "relative_intensity": 0, "raman_active": true, "kinetic_energy": "O 99%", "motion": "stretches Hf–O and Zr–O"}, {"frequency_cm-1": 510, "symmetry": "A (∥ b)", "relative_intensity": 83, "raman_active": true, "kinetic_energy": "O 99%", "motion": "stretches Hf–O and Zr–O"}, {"frequency_cm-1": 522, "symmetry": "B (⊥ b)", "relative_intensity": 75, "raman_active": true, "kinetic_energy": "O 99%", "motion": "stretches Hf–O and Zr–O"}, {"frequency_cm-1": 562, "symmetry": "B (⊥ b)", "relative_intensity": 0, "raman_active": true, "kinetic_energy": "O 100%", "motion": "stretches Hf–O and Zr–O"}, {"frequency_cm-1": 570, "symmetry": "A (∥ b)", "relative_intensity": 0, "raman_active": true, "kinetic_energy": "O 100%", "motion": "stretches Hf–O and Zr–O"}, {"frequency_cm-1": 570, "symmetry": "A (∥ b)", "relative_intensity": 0, "raman_active": true, "kinetic_energy": "O 100%", "motion": "stretches Hf–O and Zr–O"}, {"frequency_cm-1": 735, "symmetry": "B (⊥ b)", "relative_intensity": 6, "raman_active": true, "kinetic_energy": "O 99%", "motion": "stretches Hf–O and Zr–O"}, {"frequency_cm-1": 781, "symmetry": "B (⊥ b)", "relative_intensity": 0, "raman_active": true, "kinetic_energy": "O 100%", "motion": "stretches Hf–O and Zr–O"}, {"frequency_cm-1": 810, "symmetry": "A (∥ b)", "relative_intensity": 0, "raman_active": true, "kinetic_energy": "O 100%", "motion": "stretches Hf–O and Zr–O"}]}, "ground_state": {"method": "r²SCAN", "program": "dft", "energy_above_hull_meV_per_atom": 12, "magnetic_order": "none"}, "notes_on_the_results": {"notes": ["The second strongest line, at 195 cm⁻¹, is 93% as strong as the strongest, so a small error could make them change places.", "The Born charges, as means over directions and each element's atoms, are 2.67 for Ba, 2.54 for Sr, 5.80 for Hf, 5.83 for Zr and −2.81 for O. A line's dipole needn't follow from the mean Born charges, since their principal values run from −4.72 to −1.77 for O.", "The remaining notes are on the crystal's structure and ground state.", "An estimate puts this formula's other structure higher. It rests on a stored DFT result in the DFT code's r²SCAN+rVV10, shifted by a fit to the scale of the DFT code's r²SCAN. Only the shift depends on a structure that a learned potential relaxed."]}, "run_times": {"this_property": ["r²SCAN DFPT Γ-point phonons, permittivity and Born charges with their ground state (20 atoms, 36 k-points, further k-points of its own for the field's response): 60 s on 16 vCPUs (AMD EPYC)."]}}